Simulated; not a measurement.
{"formula": "Ba2Mg6ZnIn", "space_group": "R-3m", "property": "electric field gradients and quadrupole couplings", "method": {"name": "r²SCAN", "program": "dft", "known_error": "In our tests on 74 crystals, 83 quadrupole couplings of various elements lay typically 10% from the measured ones, and within 25% four times in five, though small ones can be far off."}, "notes": ["The gradients are for atoms at rest. Vzz is the tensor's principal value of largest size. A coupling is the size of eQVzz/h, for the isotope's tabulated quadrupole moment Q (Stone, IAEA, INDC(NDS)-0833, 2021).", "Spin–orbit coupling is left out, which can move the gradients at and beside In. In our tests it moved some heavy elements' by next to nothing, and Bi's in Bi₂Se₃ by over half."], "caution": "Some of these results are doubtful; see the notes after them.", "values": {"sites": {"Ba": {"Vzz_1e21_V_per_m2": -5.61, "asymmetry": 0.0, "isotope": "137Ba", "quadrupole_coupling_size_MHz": 32.0, "highest_NQR_line_MHz": 16.0}, "Mg": {"Vzz_1e21_V_per_m2": -1.55, "asymmetry": 0.16, "isotope": "25Mg", "quadrupole_coupling_size_MHz": 7.47, "highest_NQR_line_MHz": 2.23}, "Zn": {"Vzz_1e21_V_per_m2": 0.94, "asymmetry": 0.0, "isotope": "67Zn", "quadrupole_coupling_size_MHz": 2.78, "highest_NQR_line_MHz": 0.833}, "In": {"Vzz_1e21_V_per_m2": -0.74, "asymmetry": 0.0, "Vzz_axis": "along c", "isotope": "115In", "quadrupole_coupling_size_MHz": 13.9, "highest_NQR_line_MHz": 2.31}}}, "structure": {"cell": {"a": 7.269, "c": 19.661}, "sites": [["Ba", "6c", 0, 0, 0.2074], ["Mg", "18h", 0.1394, 0.8606, 0.6192], ["Zn", "3a", 0, 0, 0], ["In", "3b", 0, 0, 0.5]], "relaxed_in": "r²SCAN", "starting_structure": "a calculated one from the Alexandria database"}, "ground_state": {"method": "r²SCAN", "program": "dft", "energy_above_hull_meV_per_atom": 75, "magnetic_order": "none"}, "notes_on_the_results": {"notes": ["By Löwdin's projections, In's p orbital along the axis of Vzz holds 1.25 electrons, and the two across it 1.19 each on average. These counts move charge from anions to cations, so they compare only between sites with like neighbours, and to about 0.03 electron. In our tests an imbalance of under 0.2 electron followed the gradient poorly.", "At Ba, Mg and Zn, a coarser mesh of k-points may change the gradient by up to a quarter, or by 0.04 × 10²¹ V/m² where it is small."]}, "run_times": {"this_property": ["r²SCAN single point with electric field gradients, 2 runs (10 atoms): 14 s (9×9×9 k-mesh) and 32 s (12×12×12 k-mesh) on 16 vCPUs (Intel Xeon).", "r²SCAN single point (10 atoms, 7×7×7 k-mesh): 40 s on 4 vCPUs (Intel Xeon).", "Together these used 15 vCPU-minutes."]}}